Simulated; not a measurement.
{"formula": "K2PuAl2Sb4", "space_group": "C2/m", "property": "Bader charges", "method": {"name": "r²SCAN+rVV10, with Bader's analysis of the density", "program": "our DFT code", "known_error": "In our tests on over 100 crystals, our DFT code's and VASP's mean charges of an element differed by 0.01 e in the median, and by about 0.3 e at most, in perchlorates, where our DFT code's match a calculation with all the electrons."}, "notes": ["Sites are numbered by element in the order of the structure's list, and are given only where an element's atoms differ by 0.05 e or more.", "A Bader charge is not an oxidation state: in a salt it's usually smaller, and in an alloy it also counts how the atoms share the space.", "Our own script averages the atoms' charges, and gives any maximum of the density on a bond between two like atoms of a non-metal or metalloid to those atoms.", "The values leave out spin–orbit coupling.", "The remaining notes are on the crystal's structure and ground state.", "A partly filled 5f shell has several states in r²SCAN, and a calculation can end in one that is up to 0.1 eV per atom above the lowest, with another gap and another ranking of the magnetic orders.", "The ground state's two gaps alone don't show whether spin–orbit coupling has inverted the bands.", "r²SCAN+rVV10 can choose the wrong magnetic order, or give one to a crystal that really has none."], "caution": "The crystal's structure or ground state is in some doubt; see the notes after the results.", "structure": {"cell": {"a": 16.384, "b": 4.361, "c": 8.379, "beta": 108.39}, "sites": [["K", "4i", 0.1307, 0, 0.5538], ["Pu", "2a", 0, 0, 0], ["Al", "4i", 0.3292, 0, 0.0235], ["Sb", "4i", 0.2055, 0, 0.1851], ["Sb", "4i", 0.4853, 0, 0.2494]], "relaxed_in": "r²SCAN+rVV10", "starting_structure": "a calculated one from the Alexandria database"}, "values": {"mean_charges_e": {"K": 0.78, "Pu": 1.38, "Al": 1.63, "Sb": -1.55}, "charges_of_unlike_sites_e": {"Sb1": -1.73, "Sb2": -1.36}, "mean_basin_volumes_Å3": {"K": 22.8, "Pu": 23.0, "Al": 10.9, "Sb": 48.4}}, "ground_state": {"method": "r²SCAN+rVV10", "program": "our DFT code", "energy_above_hull_meV_per_atom": 42, "magnetic_order": "antiferromagnetic"}, "notes_on_the_results": {"notes": ["The remaining notes are on the crystal's structure and ground state.", "The ground state's moments on plutonium are the spins alone, without the orbital moments that spin–orbit coupling brings. The real moments on plutonium, and their order, may be quite different, or they may vanish.", "In r²SCAN+rVV10, a gap as narrow as this crystal's is often half the real one, or less."]}, "run_times": {"this_property": ["Our DFT code, r²SCAN+rVV10 single point with Bader charges (18 atoms, 80 k-points, spin-polarised): 13 min on 16 vCPUs (Intel Xeon)."]}}